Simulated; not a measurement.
{"material": "amorphous SiO₂/largely crystalline HfO₂ with an oxide layer of 75% Nb and 25% Sr", "family": "dipole layers between amorphous silica and largely crystalline hafnia", "design": {"dopant": "Sr", "codopant": "Nb", "share": 75}, "added_cations_1e14_per_cm2": {"Nb": 5.44, "Sr": 1.81}, "method": "Learned potentials made this structure. NEP89 quenched the two films, and PET-MAD relaxed them, and then, with every mass set to 25 u, melted the middle of the stack at 5000 K, held it at 3200 K for 4.5 ps, cooled it to 1400 K in 9 ps and then to 100 K, and relaxed it. r²SCAN at 500 eV (PAW, Γ point, dipole correction) then relaxed it for up to 12 steps, towards 0.12 eV/Å. Atoms tagged 0 stayed where the potentials put them, and those tagged 2 moved as one body. The undoped stacks' and crystalline oxides' values were calculated beforehand in the DFT code, with the same PAW files. A threshold shift is the vacuum step of a blank, which is the same stack with a layer of HfO₂, less this stack's.", "check_against_measurements": "This method missed its check: for six elements, differences between mean shifts were 0.32 V off, where 0.25 was allowed and predicting no change gives 0.44. That supports a large change's direction, and not its size. The other quantities are unchecked. No measured shift was compared for Nb. Measured with Sr alone, in other stacks: the most negative of five caps of unknown dose (Kirsch et al., Applied Physics Letters, 2008), whose shifts were 0.25 to 0.6 V in size (Sivasubramani et al., VLSI Symposium 2007).", "limits": "There is no silicon channel, gate metal or fixed charge, and the layer was put at the interface by hand. The potentials have no explicit long-range electrostatics. PET-MAD's energies favour large dipoles more than r²SCAN's do, so it probably exaggerates differences between layers. The slab's free faces can set its gap. The melt's height is fixed by an assumed volume for each oxide, which the added thickness mostly repeats.", "note": "This is one small glass. Its step scatters from glass to glass by 0.6 to 1.2 V, depending on the layer, so only the mean of many is a prediction. A state's shares are as the DFT code divides it among the atoms, and another division would give other shares.", "zero_of_the_shifts": "The blank only adds HfO₂ to HfO₂, which should shift nothing, yet its vacuum step lies 0.26 ± 0.05 V from that of the stack with no layer, for an unknown cause. So the zero of these shifts is unsure by about that much, and those from the blank were mostly more negative than the measured ones.", "threshold_shift_of_all_cells_V": {"mean": -0.516, "standard_error": 0.071, "cells": 128, "mean_from_the_stack_with_no_layer": -0.252}, "r2SCAN": {"vacuum_step_hafnia_less_silica_eV": -1.237, "slab_gap_eV": 3.515, "highest_filled_state_shares": {"Si": 0.0, "O": 0.95, "Hf": 0.05, "Nb": 0.0, "Sr": 0.0}, "lowest_empty_state_shares": {"Si": 0.0, "O": 0.31, "Hf": 0.04, "Nb": 0.65, "Sr": 0.0}, "threshold_shift_V": 0.386, "largest_force_left_eV_per_angstrom": 0.11, "dopants": {"Nb": {"effective_coordination_number": 4.6, "oxygen_bond_angstrom": 1.924, "share_of_its_oxygens_on_Si": 0.04, "share_of_its_oxygens_on_Hf": 0.68}, "Sr": {"effective_coordination_number": 5.15, "oxygen_bond_angstrom": 2.576, "share_of_its_oxygens_on_Si": 0.1, "share_of_its_oxygens_on_Hf": 0.4}}, "Si_O_Si_bridges": 48, "oxygens_on_one_Si": 1, "O_O_bonds": 0}, "structure_from_the_learned_potentials": {"cell_angstrom": [10.5, 10.5, 30.0], "elements": "Si O Si O O O O O O Si O O O O Si Si O Si O Si O O O O Si O Si Si O O Si O O Si Si Si O O O Si O Si O O O Si Si Si Si O O O O O O O O O O O Si Si O O Si O O Si O O O O O O O Hf Hf O O Hf O O O Hf O O Hf O Hf O O Hf O Hf O O Hf Hf O O Hf O O Hf O O O O Hf Hf Hf O O O O O Hf O Hf O O O O O O O O Hf Hf O O O Hf Hf Hf O O O O O O Hf Hf O Nb O Sr O O O O Nb O O O Sr O Nb O Nb O O Nb O Nb O O O O", "tags": "0001010000110101000111100111100111110110010100100001100100011101111000111121211111212121212121111122121121212222111221222221121112212212122212221111111111111111111111111", "positions_angstrom": [[9.522, 5.212, 6.623], [1.116, 10.161, 7.833], [8.882, 2.516, 6.616], [1.565, 9.892, 11.923], [2.77, 6.05, 5.79], [3.206, 6.258, 19.168], [8.828, 3.955, 5.839], [6.67, 3.954, 9.189], [2.35, 8.626, 5.908], [1.227, 9.735, 6.244], [0.478, 7.526, 12.663], [9.231, 5.494, 12.679], [7.623, 1.512, 6.349], [4.603, 8.32, 10.238], [9.323, 7.994, 6.563], [3.39, 4.424, 9.363], [2.025, 3.406, 5.528], [4.542, 7.228, 9.074], [2.175, 1.933, 7.579], [2.719, 0.402, 11.355], [8.558, 1.236, 10.666], [0.777, 1.868, 9.735], [2.38, 1.922, 11.792], [5.944, 7.46, 8.255], [6.15, 8.318, 6.875], [4.126, 10.315, 11.896], [9.477, 7.025, 12.192], [10.277, 8.045, 9.62], [2.795, 0.313, 9.725], [8.635, 5.38, 7.99], [1.447, 2.0, 6.121], [7.34, 9.475, 10.956], [6.18, 2.127, 11.131], [7.236, 9.221, 12.698], [9.276, 4.052, 11.944], [1.35, 2.858, 10.92], [1.71, 0.561, 5.401], [4.274, 3.114, 9.67], [5.737, 8.432, 12.692], [3.375, 7.465, 6.359], [9.518, 6.581, 5.78], [7.568, 1.695, 11.87], [7.717, 8.217, 6.455], [4.242, 5.765, 9.729], [3.365, 7.484, 7.984], [2.111, 4.739, 6.504], [1.615, 8.265, 11.777], [8.258, 4.146, 8.966], [6.875, 0.624, 7.515], [3.033, 4.495, 7.8], [9.944, 7.774, 8.069], [7.419, 0.462, 12.948], [0.245, 3.373, 11.969], [5.924, 9.937, 6.967], [8.842, 2.826, 8.214], [9.83, 9.55, 10.005], [4.935, 7.755, 5.904], [0.576, 4.932, 7.003], [10.242, 9.147, 5.874], [1.316, 7.904, 10.193], [8.384, 10.267, 9.983], [5.804, 2.656, 9.64], [5.98, 1.523, 8.507], [9.427, 7.028, 10.561], [4.443, 8.723, 11.779], [8.942, 4.298, 10.391], [8.414, 8.062, 12.784], [1.67, 0.915, 8.731], [10.326, 1.927, 6.244], [8.086, 10.448, 8.36], [2.07, 4.179, 10.285], [3.127, 7.858, 12.289], [10.269, 2.796, 15.318], [8.349, 10.114, 17.059], [1.42, 4.619, 24.595], [1.36, 10.296, 19.216], [8.426, 6.064, 23.065], [10.144, 6.284, 18.897], [4.81, 2.661, 16.69], [10.143, 7.675, 20.449], [8.435, 4.206, 17.195], [1.398, 1.064, 20.902], [6.668, 2.228, 22.589], [10.181, 2.401, 20.43], [1.414, 2.175, 24.532], [6.654, 6.201, 19.04], [3.169, 3.471, 24.171], [1.354, 6.339, 20.926], [6.67, 3.478, 24.175], [1.445, 3.542, 20.722], [4.923, 9.87, 24.591], [3.196, 2.385, 20.457], [10.167, 7.471, 22.574], [3.149, 7.772, 20.466], [8.403, 1.069, 20.886], [10.194, 8.973, 18.841], [0.994, 1.119, 15.581], [5.019, 10.301, 19.11], [6.673, 10.198, 22.778], [8.426, 9.876, 24.589], [8.423, 10.225, 19.157], [3.173, 4.942, 22.779], [1.434, 8.86, 20.677], [6.691, 7.707, 20.459], [10.17, 10.197, 22.768], [3.323, 4.606, 15.093], [3.168, 2.221, 22.584], [8.448, 8.838, 20.699], [4.924, 0.812, 23.069], [10.173, 8.725, 24.157], [1.421, 0.809, 23.057], [10.162, 2.225, 22.578], [7.19, 9.241, 14.512], [6.43, 4.578, 15.283], [8.441, 6.308, 20.88], [8.422, 2.183, 24.541], [4.924, 6.06, 23.068], [4.962, 1.106, 20.886], [3.175, 8.723, 24.162], [6.684, 7.476, 22.583], [3.177, 7.469, 22.579], [3.175, 10.194, 22.771], [4.917, 4.622, 24.599], [7.343, 1.886, 15.709], [3.227, 3.799, 18.906], [1.423, 7.428, 24.527], [6.692, 1.054, 18.936], [1.462, 5.016, 19.34], [8.41, 4.993, 19.163], [8.433, 7.432, 24.54], [6.672, 4.949, 22.786], [9.885, 0.134, 14.82], [8.421, 0.816, 23.063], [1.422, 6.056, 23.061], [6.659, 2.4, 20.429], [4.916, 2.178, 24.545], [6.695, 9.033, 18.935], [4.928, 7.429, 24.538], [8.422, 4.626, 24.596], [10.172, 4.943, 22.775], [4.965, 6.346, 20.909], [6.678, 8.726, 24.167], [10.169, 3.472, 24.167], [1.424, 9.87, 24.582], [4.92, 5.115, 19.285], [1.312, 10.226, 17.048], [4.871, 6.46, 15.066], [3.175, 0.97, 19.022], [4.907, 10.111, 17.042], [10.153, 1.027, 18.964], [4.708, 5.228, 17.353], [10.341, 4.154, 16.565], [8.212, 3.002, 12.59], [3.014, 8.995, 18.598], [6.503, 3.75, 18.725], [0.636, 7.478, 16.792], [10.098, 5.654, 15.663], [6.598, 3.396, 16.567], [8.407, 3.575, 20.553], [3.289, 3.842, 16.692], [10.306, 3.788, 18.795], [3.074, 8.005, 15.845], [8.09, 0.136, 15.35], [4.85, 8.869, 20.587], [3.207, 9.678, 16.508], [2.732, 0.326, 15.038], [4.945, 3.668, 20.656], [1.828, 2.568, 16.726], [1.565, 5.094, 17.256]]}, "structure_after_r2SCAN": {"cell_angstrom": [10.5, 10.5, 30.0], "elements": "Si O Si O O O O O O Si O O O O Si Si O Si O Si O O O O Si O Si Si O O Si O O Si Si Si O O O Si O Si O O O Si Si Si Si O O O O O O O O O O O Si Si O O Si O O Si O O O O O O O Hf Hf O O Hf O O O Hf O O Hf O Hf O O Hf O Hf O O Hf Hf O O Hf O O Hf O O O O Hf Hf Hf O O O O O Hf O Hf O O O O O O O O Hf Hf O O O Hf Hf Hf O O O O O O Hf Hf O Nb O Sr O O O O Nb O O O Sr O Nb O Nb O O Nb O Nb O O O O", "tags": "0001010000110101000111100111100111110110010100100001100100011101111000111121211111212121212121111122121121212222111221222221121112212212122212221111111111111111111111111", "positions_angstrom": [[9.522, 5.212, 6.623], [1.116, 10.161, 7.833], [8.882, 2.516, 6.616], [1.571, 9.92, 11.914], [2.77, 6.05, 5.79], [3.161, 6.727, 18.771], [8.828, 3.955, 5.839], [6.67, 3.954, 9.189], [2.35, 8.626, 5.908], [1.227, 9.735, 6.244], [0.485, 7.564, 12.651], [9.244, 5.507, 12.649], [7.623, 1.512, 6.349], [4.601, 8.366, 10.194], [9.323, 7.994, 6.563], [3.371, 4.442, 9.363], [2.025, 3.406, 5.528], [4.542, 7.228, 9.074], [2.175, 1.933, 7.579], [2.724, 0.436, 11.356], [8.541, 1.263, 10.627], [0.771, 1.872, 9.726], [2.385, 1.958, 11.775], [5.944, 7.46, 8.255], [6.15, 8.318, 6.875], [4.138, 10.353, 11.882], [9.488, 7.038, 12.182], [10.287, 8.064, 9.614], [2.8, 0.332, 9.727], [8.635, 5.38, 7.99], [1.447, 2.0, 6.121], [7.364, 9.475, 10.933], [6.138, 2.152, 11.101], [7.247, 9.238, 12.662], [9.28, 4.065, 11.931], [1.34, 2.872, 10.901], [1.71, 0.561, 5.401], [4.25, 3.128, 9.644], [5.736, 8.451, 12.637], [3.375, 7.465, 6.359], [9.518, 6.581, 5.78], [7.538, 1.751, 11.802], [7.717, 8.217, 6.455], [4.229, 5.78, 9.745], [3.365, 7.484, 7.984], [2.111, 4.739, 6.504], [1.622, 8.296, 11.757], [8.258, 4.146, 8.966], [6.875, 0.624, 7.515], [3.033, 4.495, 7.8], [9.944, 7.774, 8.069], [7.352, 0.516, 12.856], [0.238, 3.357, 11.97], [5.924, 9.937, 6.967], [8.842, 2.826, 8.214], [9.851, 9.576, 9.998], [4.935, 7.755, 5.904], [0.576, 4.932, 7.003], [10.242, 9.147, 5.874], [1.327, 7.928, 10.179], [8.402, 10.281, 9.97], [5.777, 2.672, 9.612], [5.98, 1.523, 8.507], [9.438, 7.053, 10.554], [4.441, 8.767, 11.728], [8.972, 4.304, 10.372], [8.412, 8.064, 12.77], [1.67, 0.915, 8.731], [10.326, 1.927, 6.244], [8.086, 10.448, 8.36], [2.043, 4.202, 10.271], [3.14, 7.894, 12.249], [10.069, 3.163, 14.954], [8.366, 10.512, 16.745], [1.369, 5.089, 24.169], [1.305, 10.756, 18.818], [8.374, 6.534, 22.639], [10.072, 6.742, 18.461], [4.729, 3.144, 16.292], [10.095, 8.126, 20.029], [8.379, 4.575, 16.81], [1.358, 1.54, 20.478], [6.618, 2.698, 22.163], [10.137, 2.885, 20.01], [1.363, 2.646, 24.106], [6.6, 6.669, 18.599], [3.118, 3.942, 23.745], [1.295, 6.809, 20.494], [6.619, 3.948, 23.749], [1.397, 4.021, 20.308], [4.872, 10.34, 24.165], [3.135, 2.848, 20.026], [10.116, 7.941, 22.148], [3.091, 8.254, 20.046], [8.348, 1.552, 20.48], [10.157, 9.434, 18.45], [0.904, 1.56, 15.166], [4.988, 10.77, 18.701], [6.622, 10.668, 22.352], [8.375, 10.346, 24.163], [8.386, 10.687, 18.807], [3.122, 5.412, 22.353], [1.381, 9.336, 20.291], [6.644, 8.16, 20.039], [10.119, 10.668, 22.342], [3.34, 5.11, 14.653], [3.117, 2.691, 22.158], [8.404, 9.295, 20.316], [4.872, 1.283, 22.643], [10.122, 9.195, 23.731], [1.37, 1.28, 22.631], [10.111, 2.695, 22.152], [7.203, 9.338, 14.431], [6.405, 4.926, 14.902], [8.382, 6.768, 20.452], [8.37, 2.653, 24.115], [4.872, 6.531, 22.642], [4.912, 1.577, 20.454], [3.124, 9.194, 23.736], [6.632, 7.946, 22.157], [3.126, 7.94, 22.153], [3.124, 10.664, 22.345], [4.866, 5.092, 24.173], [7.242, 2.167, 15.337], [3.172, 4.26, 18.486], [1.372, 7.898, 24.101], [6.656, 1.53, 18.514], [1.422, 5.488, 18.911], [8.346, 5.467, 18.711], [8.382, 7.902, 24.114], [6.621, 5.419, 22.36], [9.817, 0.465, 14.466], [8.37, 1.287, 22.637], [1.371, 6.526, 22.635], [6.606, 2.875, 20.005], [4.865, 2.649, 24.119], [6.655, 9.503, 18.545], [4.877, 7.899, 24.112], [8.372, 5.097, 24.17], [10.121, 5.413, 22.349], [4.932, 6.806, 20.483], [6.627, 9.196, 23.741], [10.118, 3.942, 23.741], [1.373, 10.34, 24.156], [4.858, 5.573, 18.874], [1.244, 10.733, 16.655], [4.954, 6.952, 14.767], [3.123, 1.437, 18.587], [4.861, 10.564, 16.641], [10.102, 1.498, 18.57], [4.616, 5.729, 16.948], [10.314, 4.531, 16.182], [8.183, 3.036, 12.541], [2.936, 9.454, 18.19], [6.412, 4.208, 18.306], [0.51, 7.941, 16.306], [10.029, 6.025, 15.279], [6.569, 3.734, 16.166], [8.357, 4.046, 20.093], [3.236, 4.36, 16.247], [10.289, 4.239, 18.362], [3.013, 8.496, 15.443], [8.035, 0.433, 15.036], [4.794, 9.333, 20.166], [3.146, 10.155, 16.123], [2.659, 0.795, 14.646], [4.883, 4.142, 20.248], [1.701, 3.127, 16.211], [1.538, 5.588, 16.837]]}, "run_times": ["melt and quench of 2 cells with the learned potential PET-MAD, 64 runs (169 atoms): 2,205 to 4,944 s each on 4 vCPUs (AMD EPYC, Intel Xeon).", "r²SCAN relaxation, 128 runs (169 atoms): 111 to 1,099 s each on 16 vCPUs (AMD EPYC, Intel Xeon).", "HSE06 single point, 4 runs (169 atoms): 455 to 618 s each on 16 vCPUs (AMD EPYC)."]}